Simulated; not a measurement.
{"formula": "MnPdZn2", "space_group": "I4/mmm", "property": "Bader charges", "method": {"name": "r²SCAN, with Bader's analysis of the density", "program": "our DFT code", "known_error": "In our tests on over 100 crystals, our DFT code's and VASP's mean charges of an element differed by 0.01 e in the median, and by about 0.3 e at most, in perchlorates, where our DFT code's match a calculation with all the electrons."}, "notes": ["A Bader charge is not an oxidation state: in a salt it's usually smaller, and in an alloy it also counts how the atoms share the space.", "Our own script averages the atoms' charges, and gives any maximum of the density on a bond between two like atoms of a non-metal or metalloid to those atoms.", "Electrons between the atoms, as in an electride, count as an atom's unless the density has a maximum there.", "The remaining notes are on the crystal's structure and ground state.", "r²SCAN can give a metal moments that are too large, or that the real one lacks, and can choose the wrong order."], "caution": "The crystal's structure or ground state is in some doubt; see the notes after the results.", "structure": {"cell": {"a": 3.867, "c": 7.594}, "sites": [["Mn", "2a", 0, 0, 0], ["Pd", "2b", 0, 0, 0.5], ["Zn", "4d", 0, 0.5, 0.25]], "relaxed_in": "r²SCAN", "starting_structure": "a calculated one from the Open Quantum Materials Database"}, "values": {"mean_charges_e": {"Mn": 0.69, "Pd": -0.85, "Zn": 0.08}, "mean_basin_volumes_Å3": {"Mn": 11.9, "Pd": 18.4, "Zn": 13.2}}, "ground_state": {"method": "r²SCAN", "program": "our DFT code", "energy_above_hull_meV_per_atom": 0, "magnetic_order": "antiferromagnetic"}, "notes_on_the_results": {"notes": ["The remaining notes are on the crystal's structure and ground state.", "In its magnetic order, a distortion strains the crystal by up to 1.9% and shifts atoms by up to 0.03 Å, which is averaged out in the structure that is given."]}, "run_times": {"this_property": ["Our DFT code, r²SCAN single point with Bader charges (16 atoms, 1,152 k-points, spin-polarised): 70 s on 16 vCPUs (AMD EPYC)."]}}